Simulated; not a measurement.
{"formula": "Ag5Au4Zn", "space_group": "P-1", "property": "relaxed structure and formation energy", "method": {"name": "r²SCAN", "program": "dft", "known_error": "On alloys and other crystals with few anions or none in our tests, it missed measured formation enthalpies by 0.05 eV per atom and volumes by 1.5% on average. Its competing phases and elements may have used any of our builds. Put on one zero, their energies agreed within 0.13 meV per atom in nine of ten, but about one magnetic run in fifty ended in another state."}, "notes": ["A learned potential took the relaxation's first steps, and DFT finished it. No distortion of lower symmetry was looked for, except any that an order of spins or orbitals brings, so the crystal may be unstable against one.", "The values with spin–orbit coupling rest on a further run, with no atom moved. All the others leave it out.", "The hull is built from a list of measured and predicted phases of these elements, in the same method. Most of those were relaxed by a learned potential and then loosely by DFT, which in a few left the potential's cell as it was.", "In our tests the cohesive energies of 22 transition metals missed by 0.4 eV per atom on average, and a compound carries its elements' errors in proportion.", "The states at the Fermi level are averaged over about 0.1 eV.", "A label such as Ag1 counts that element's sites, in the structure's order.", "The formation energy is relative to fcc Ag, fcc Au and hcp Zn.", "Our list of phases has no other structure of this formula, so none was compared."], "values": {"formation_energy_eV_per_atom": -0.086, "energy_above_hull_meV_per_atom": 19, "cohesive_energy_eV_per_atom": 3.04, "band_gap_eV": 0.0, "states_at_fermi_level_per_eV_per_atom": 0.26, "unenhanced_sommerfeld_coefficient_mJ_per_K2_per_mol_of_atoms": 0.62, "density_g_per_cm3": 13.57, "volume_Å3_per_atom": 17.04, "magnetic_order": "none", "formation_energy_with_spin_orbit_eV_per_atom": -0.085, "band_gap_with_spin_orbit_eV": 0.0, "states_at_fermi_level_with_spin_orbit_per_eV_per_atom": 0.27, "dimensions_of_bonding": 3, "is_polar": false, "nearest_neighbours_Å": {"Au–Au": 2.82, "Au–Zn": 2.83, "Ag–Ag": 2.84, "Ag–Au": 2.84}, "neighbours": {"Ag1": "6 Ag (2 at 2.84, 2 at 2.86 and 2 at 2.91 Å), 4 Au (2 at 2.87 and 2 at 2.89 Å) and 2 Zn at 2.91 Å [cuboctahedron]", "Ag2": "4 Ag at 2.84 to 2.93 Å, 1 Zn at 2.85 Å and 7 Au at 2.87 to 2.95 Å [cuboctahedron]", "Ag3": "6 Au at 2.84 to 2.92 Å, 5 Ag at 2.86 to 2.91 Å and 1 Zn at 2.89 Å [cuboctahedron]", "Au1": "1 Zn at 2.83 Å, 8 Ag at 2.84 to 2.95 Å and 3 Au (1 at 2.89, 1 at 2.93 and 1 at 2.94 Å) [cuboctahedron]", "Au2": "3 Au (1 at 2.82, 1 at 2.89 and 1 at 2.93 Å), 2 Zn at 2.85 and 2.88 Å and 7 Ag at 2.87 to 2.92 Å [cuboctahedron]", "Zn": "6 Au (2 at 2.83, 2 at 2.85 and 2 at 2.88 Å) and 6 Ag (2 at 2.85, 2 at 2.89 and 2 at 2.91 Å) [cuboctahedron]"}, "lowest_mixture_of_other_formulas": [{"formula": "AgAu2Zn", "space_group": "P4/mmm", "share_of_atoms": 0.4, "formation_energy_eV_per_atom": -0.162, "structure_is_by_analogy": true}, {"formula": "Ag3Au", "space_group": "Pm-3m", "share_of_atoms": 0.32, "formation_energy_eV_per_atom": -0.059, "structure_is_from": "the Materials Project"}, {"formula": "Ag4Au3", "space_group": "Immm", "share_of_atoms": 0.28, "formation_energy_eV_per_atom": -0.074, "structure_is_from": "Alexandria"}], "energy_above_that_mixture_meV_per_atom": 19}, "structure": {"cell": {"a": 4.994, "b": 5.819, "c": 6.41, "alpha": 76.87, "beta": 75.16, "gamma": 73.68}, "sites": [["Ag", "1a", 0, 0, 0], ["Ag", "2i", 0.1994, 0.2996, 0.6066], ["Ag", "2i", 0.3951, 0.1005, 0.2015], ["Au", "2i", 0.1961, 0.7943, 0.6051], ["Au", "2i", 0.3998, 0.5988, 0.1951], ["Zn", "1c", 0, 0.5, 0]], "relaxed_in": "r²SCAN", "before_relaxation": {"source": "a calculated one from the Alexandria database", "space_group": "P-1", "cell": {"a": 5.027, "b": 5.906, "c": 6.489, "alpha": 76.5, "beta": 75.61, "gamma": 73.09}, "sites": [["Ag", "1a", 0, 0, 0], ["Ag", "2i", 0.1992, 0.3, 0.6059], ["Ag", "2i", 0.3945, 0.1023, 0.1999], ["Au", "2i", 0.1973, 0.7965, 0.6034], ["Au", "2i", 0.4003, 0.5985, 0.1959], ["Zn", "1c", 0, 0.5, 0]]}}, "notes_on_the_results": {"notes": ["The relaxed crystal is itself among the listed phases, one from Alexandria.", "No lower state came from starting with parallel spins."]}, "run_times": {"relaxation_and_ground_state": ["The learned potential PET-MAD, first guess at the structure, which DFT may not use (10 atoms): 10 s on 4 vCPUs (AMD EPYC).", "r²SCAN single point (10 atoms, 60 k-points, spin-polarised): 25 s on 4 vCPUs (AMD EPYC).", "r²SCAN single point, 4 runs (10 atoms): from 8 s (210 k-points, light settings) to 22 s (560 k-points) on 16 vCPUs (AMD EPYC), summing to 58 s.", "r²SCAN relaxation, 2 runs (10 atoms): 25 s (240 k-points, 8 steps) and 41 s (560 k-points, 5 steps) on 16 vCPUs (AMD EPYC).", "r²SCAN single point with band energies (10 atoms, 270 k-points, bands at 634 k-points): 30 s on 16 vCPUs (AMD EPYC).", "r²SCAN single point with density of states (10 atoms, 120 k-points, 960-point k-mesh for the density of states): 15 s on 16 vCPUs (AMD EPYC).", "r²SCAN+SOC single point with density of states (10 atoms, 120 k-points, 960-point k-mesh for the density of states): 56 s on 16 vCPUs (AMD EPYC).", "Together these used 62 vCPU-minutes."]}}